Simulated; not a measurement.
{"formula": "AgCuO2", "space_group": "P2_1/c", "property": "relaxed structure and formation energy", "method": {"name": "r²SCAN", "program": "dft", "known_error": "On oxides and halides in our tests, it missed measured formation enthalpies by 0.07 eV per atom and volumes by 1% on average. Its competing phases and elements may have used any of our builds. Put on one zero, their energies agreed within 0.13 meV per atom in nine of ten, but about one magnetic run in fifty ended in another state."}, "notes": ["A learned potential took the relaxation's first steps, and DFT finished it. No distortion of lower symmetry was looked for, except any that an order of spins or orbitals brings, so the crystal may be unstable against one.", "The hull is built from a list of measured and predicted phases of these elements, in the same method. Most of those were relaxed by a learned potential and then loosely by DFT, which in a few left the potential's cell as it was.", "In our tests the cohesive energies of 22 transition metals missed by 0.4 eV per atom on average, and a compound carries its elements' errors in proportion.", "The formation energy is relative to fcc Ag, fcc Cu and O₂ molecules.", "A real form can lie above another if it is made at high pressure or temperature. DFT can also misrank two forms, as r²SCAN puts rutile above anatase, and hcp Co above bcc.", "r²SCAN binds monovalent Cu in oxides too weakly against divalent Cu and the metal, by about 0.1 eV for each Cu atom in our test against measurement. So it makes Cu₂O unstable against CuO and Cu, though the real one is stable."], "caution": "Some of these results are doubtful; see the notes after them.", "structure": {"cell": {"a": 5.833, "b": 3.278, "c": 5.1, "beta": 108.34}, "sites": [["Ag", "2a", 0, 0, 0], ["Cu", "2d", 0.5, 0, 0.5], ["O", "4e", 0.3172, 0.1624, 0.7207]], "relaxed_in": "r²SCAN", "before_relaxation": {"source": "a calculated one from the Alexandria database", "space_group": "P2_1/c", "cell": {"a": 5.824, "b": 3.382, "c": 5.181, "beta": 107.9}, "sites": [["Ag", "2a", 0, 0, 0], ["Cu", "2d", 0.5, 0, 0.5], ["O", "4e", 0.3156, 0.1656, 0.7228]]}}, "values": {"formation_energy_eV_per_atom": -0.486, "energy_above_hull_meV_per_atom": 25, "cohesive_energy_eV_per_atom": 3.6, "band_gap_eV": 0.05, "gap_is_direct": false, "least_direct_gap_eV": 0.43, "density_g_per_cm3": 7.3, "volume_Å3_per_atom": 11.57, "magnetic_order": "none", "dimensions_of_bonding": 3, "is_polar": false, "nearest_neighbours_Å": {"Cu–O": 1.85, "Ag–O": 2.15}, "neighbours": {"Ag": "6 O (2 at 2.15, 2 at 2.72 and 2 at 2.84 Å, the nearest two 180° apart) and 4 Ag at 3.03 Å", "Cu": "6 O (2 at 1.85, 2 at 1.86 and 2 at 2.63 Å) [CuO₄ square]", "O": "3 Cu (1 at 1.85, 1 at 1.86 and 1 at 2.63 Å, the nearest two 110° apart) and 3 Ag (1 at 2.15, 1 at 2.72 and 1 at 2.84 Å)"}, "shortest_distances_of_other_pairs_Å": {"Cu–Cu": 3.03, "Ag–Cu": 3.21}, "lowest_mixture_of_other_formulas": [{"formula": "AgO", "space_group": "P2_1/c", "share_of_atoms": 0.5, "formation_energy_eV_per_atom": -0.156, "structure_is_from": "the Materials Project"}, {"formula": "CuO", "space_group": "C2/c", "share_of_atoms": 0.5, "formation_energy_eV_per_atom": -0.771, "structure_is_from": "the Materials Project"}], "energy_above_that_mixture_meV_per_atom": -23}, "measured": ["Measured: volume 11.88 Å³/atom (diffraction)."], "notes_on_the_results": {"notes": ["With a gap as narrow as this crystal's, r²SCAN can put the wrong valley lowest, as it does in Ge.", "Through its 6 O, Ag shares edges with 6 Ag and 6 Cu, and corners with 6 Cu. Through its 6 O, Cu shares edges with 6 Ag and 6 Cu, and corners with 6 Ag.", "The crystal lies 25 meV per atom above another structure of this formula, in space group P6_3/mmc. That structure has a formation energy of −0.511 eV per atom and 11.7 Å³ per atom, and is listed with 8 atoms in its primitive cell. On its own mesh of k-points, that structure's gap is 0.3 eV in r²SCAN (a full calculation may find another magnetic order, and a gap that differs by about 1 eV). The Materials Project or the COD lists a sample in that space group.", "The relaxed crystal is itself among the listed phases, and the Materials Project or the COD lists a sample in its space group.", "No lower state came from starting with parallel or opposed spins.", "The band gap is indirect, from Γ to a point near k = (0.27, 0.13, −0.35). The least direct gap lies at a point near k = (0.28, 0.08, −0.22). Here k is in the reciprocal axes of the conventional cell.", "In r²SCAN, a gap as narrow as this crystal's is often half the real one, or less."]}, "run_times": {"relaxation_and_ground_state": ["The learned potential PET-MAD, first guess at the structure, which DFT may not use (8 atoms): 15 s on 4 vCPUs (AMD EPYC).", "r²SCAN single point, 8 runs (8 atoms): from 8 s (240 k-points, light settings) to 16 s (200 k-points, spin-polarised, light settings) on 4 vCPUs (AMD EPYC), summing to 96 s.", "r²SCAN single point, 3 runs: from 10 s to 12 s (both of those: 16 atoms, 120 k-points, spin-polarised, light settings) on 16 vCPUs (AMD EPYC), summing to 33 s.", "r²SCAN relaxation (8 atoms, 420 k-points, 7 steps): 10 s on 16 vCPUs (AMD EPYC).", "r²SCAN single point with band energies (8 atoms, 480 k-points, bands at 622 k-points): 16 s on 16 vCPUs (AMD EPYC).", "r²SCAN single point with band energies, 2 runs (8 atoms, 480 k-points): 13 s (bands at 30 k-points) and 15 s (bands at 65 k-points) on 4 vCPUs (AMD EPYC).", "Together these used 25 vCPU-minutes."]}}